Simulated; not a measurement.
{"formula": "Cs3KMn2Br8", "space_group": "P-3m1", "property": "effective masses", "method": {"name": "r²SCAN+U+rVV10 without spin–orbit coupling or phonons, as the bare bands' conductivity masses, averaged over each edge's carriers at 300 K", "program": "The DFT code and BoltzTraP2 26.3.1"}, "notes": ["A carrier's mass is the harmonic mean over directions.", "The distance to the next band is the least at one k-point, among the states within 0.1 eV of the edge.", "The masses are averaged over magnetic domains.", "The moments are held in their order, which a real crystal may have lost at 300 K. Another order, even of nearly the same energy, can halve or double a heavy mass.", "These masses can depend strongly on the U, and with the same U two codes differed by a quarter in one of our tests. Real carriers in such a crystal may hop as small polarons, which are left out.", "The remaining notes are on the crystal's structure and ground state.", "In our tests on five chlorides and bromides, the gap in r²SCAN with a U was up to 1.5 eV too narrow.", "r²SCAN+U+rVV10 can choose the wrong magnetic order, or give one to a crystal that really has none."], "caution": "Some of these results are doubtful; see the notes after them.", "values": {"electron_mass_mₑ": 0.51, "electron_masses_by_direction_mₑ": {"in the ab plane": 0.5, "along c": 0.52}, "electron_density_of_states_mass_mₑ": 0.48, "effective_density_of_conduction_states_at_300_K_per_cm3": 8.4e+18, "distance_to_the_next_conduction_band_of_its_spin_eV": 0.29, "hole_mass_mₑ": 3.2, "hole_masses_by_direction_mₑ": {"in the ab plane": 2.4, "along c": 12}, "hole_density_of_states_mass_mₑ": 4.1, "effective_density_of_valence_states_at_300_K_per_cm3": 2.1e+20, "distance_to_the_next_valence_band_of_its_spin_eV": 0.0}, "structure": {"cell": {"a": 7.867, "c": 10.172}, "sites": [["Cs", "1a", 0, 0, 0], ["Cs", "2d", "1/3", "2/3", 0.3882], ["K", "1b", 0, 0, 0.5], ["Mn", "2d", "1/3", "2/3", 0.8108], ["Br", "2d", "1/3", "2/3", 0.0509], ["Br", "6i", 0.1684, 0.8316, 0.7007]], "relaxed_in": "r²SCAN+U+rVV10 (U = 1.7 eV on Mn)", "starting_structure": "a calculated one from the Alexandria database"}, "ground_state": {"method": "r²SCAN+U+rVV10", "program": "dft", "energy_above_hull_meV_per_atom": 69, "magnetic_order": "antiferromagnetic"}, "notes_on_the_results": {"notes": ["The magnetic cell is twice as large as the crystal's primitive cell. That folds the bands, so the next band can be the same one, brought from another wavevector."], "on_the_method": {"known_error": "We have no test on magnets or on bands as narrow as its holes', whose masses depend strongly on the functional and the U, and whose real carriers often hop as small polarons."}}, "run_times": {"this_property": ["r²SCAN+U+rVV10 single point with band energies, 6 runs (28 atoms, 72 k-points, spin-polarised): from 58 s (bands at 5 k-points) to 8.2 min (bands at 320 k-points) on 16 vCPUs (Intel Xeon), summing to 28 min.", "BoltzTraP2, band interpolation and Boltzmann transport (28 atoms, 18 bands, 348 irreducible k-points): 8 s on 4 vCPUs (AMD EPYC).", "Together these used 7.5 vCPU-hours."]}}